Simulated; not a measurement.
{"formula": "Sr3MgTc2O9", "space_group": "P-3m1", "property": "band gap", "method": {"name": "HSE06, without phonons or spin–orbit coupling", "program": "dft", "known_error": "In our one test on a magnet of a 4d or 5d metal HSE06's gap was about 2 eV wider than the measured one, and in 44 magnetic insulators of 3d metals it missed by 0.7 eV on average."}, "notes": ["Whether the gap is direct is judged in the zone of the magnetic cell, which is twice as large as the crystal's primitive cell and folds its bands.", "The remaining notes are on the crystal's structure and ground state.", "r²SCAN can choose the wrong magnetic order, or give one to a crystal that really has none."], "caution": "Some of these results are doubtful; see the notes after them.", "values": {"band_gap_eV": 1.35, "gap_type": "direct", "least_direct_gap_eV": 1.35}, "structure": {"cell": {"a": 5.57, "c": 6.835}, "sites": [["Sr", "1a", 0, 0, 0], ["Sr", "2d", "1/3", "2/3", 0.3424], ["Mg", "1b", 0, 0, 0.5], ["Tc", "2d", "1/3", "2/3", 0.8306], ["O", "3e", 0.5, 0, 0], ["O", "6i", 0.171, 0.829, 0.6733]], "relaxed_in": "r²SCAN", "starting_structure": "a calculated one from the Alexandria database"}, "ground_state": {"method": "r²SCAN", "program": "dft", "energy_above_hull_meV_per_atom": 0, "band_gap_eV": 0.07, "magnetic_order": "antiferromagnetic", "kind_of_order_is_decided_in_this_method": false}, "notes_on_the_results": {"notes": ["HSE06's state is the lower of two that were found with the d or f orbitals filled differently, by 10 meV per atom.", "HSE06 can hold up moments and open a false gap in a compound of a 4d or 5d metal that is really a metal, as many ruthenates and molybdates are.", "The remaining notes are on the crystal's structure and ground state.", "The magnetic order is in doubt, since the runs that ranked the orders may have filled the orbitals differently.", "In its magnetic order, a distortion strains the crystal by up to 1.7% and shifts atoms by up to 0.02 Å, which is averaged out in the structure that is given."]}, "run_times": {"this_property": ["HSE06 single point with band energies, 2 runs (30 atoms, 30 k-points, bands at 8 k-points, spin-polarised): 98 s to 2.5 min each on 16 vCPUs.", "PBEsol+U single point, 6 runs (30 atoms, 12 k-points, spin-polarised): 9 to 18 s each on 4 vCPUs, summing to 83 s.", "PBEsol+U search for the lowest filling of the orbitals (30 atoms, 12 k-points, spin-polarised, light settings): 4.8 min on 4 vCPUs (Intel Xeon).", "Together these used 90 vCPU-minutes."]}}